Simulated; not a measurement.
{"step": "SiCl3N(C(CH3)(NCH(CH3)2))(CH(CH3)2)* → iPr-amd* + SiCl3*", "abbreviations": {"iPr-amd": "N,N'-diisopropylacetamidinate, C8H17N2"}, "face": "CoSi(100)", "about": "Part of a network of reactions for the thermal atomic layer deposition of CoSi on itself. The slab was cut from the crystal at rev-vdW-DF2's lattice (a = 4.419 Å), and is 7.5 Å thick, with its lowest 50% of atoms held and Co and Si outermost. In rev-vdW-DF2 it had the lowest surface energy, by only 1 to 3%, of 29 endings of 6 low-index faces that aren't polar, each in its smallest cell, at chemical potentials midway between those of the film's equilibria with its two neighbouring solids. In rev-vdW-DF2's tests of this slab with Cl, CO and an adatom, a finer k-mesh than the energies' moved an energy of adsorption by up to 0.008 eV (0.5%), a wider cell (where the site was the same) by 0.005 eV (0.3%), and more held layers by 0.01 eV (0.7%), where the percentages are of those energies' mean size. The clean slab has no moment in rev-vdW-DF2, but r²SCAN+rVV10 has a magnetic state that is 20 meV an atom lower, which isn't used.", "method": "Plane-wave PAW DFT in our DFT code. rev-vdW-DF2 made the structures and vibrations, from starts that learned potentials proposed, and r²SCAN+rVV10, optB88-vdW and RPBE are single points on those structures. optB88-vdW is close kin to rev-vdW-DF2, so their agreement shows little, and RPBE has no dispersion, so it binds large fragments too weakly. A star marks what is adsorbed. Each fragment is alone in its cell on a clean face, where a film that grows is crowded and rough. Energies are electronic, with no zero-point energy unless they say so. The slab is Co64Si64, with its lowest 64 atoms held, in a cell of 1.56 nm² by 25 Å, with a dipole correction. Its k-mesh is 2×2 shifted for structures and 2×2 shifted for energies, which are extrapolated from a Gaussian smearing of 0.2 eV. Each energy had a search for lower electronic states. rev-vdW-DF2's also tested for a magnet, and the other methods have spin only where it found one. Wavenumbers are with the slab held still, so by the reduced mass the stretch of a bond to one of its atoms is too low, by up to about half where that atom is much the lighter. Reactants and products are each at their lowest found, and apart, from runs that aren't among those timed here. For a metal complex that any cycle doses, a whole silane, H2, O2, O3 and N2O, that is only among the forms in which it lands from the gas. Free molecules and solids were relaxed in rev-vdW-DF2 too, in cells and meshes of their own, and each method has one cutoff for them and the slab. Atoms count as bonded within 1.22 times the sum of their covalent radii plus 0.1 Å, and hollows of different stacking aren't told apart.", "search": "The learned potential PET-MAD began 36 scans and 80 guesses with the bonds half made, and refined the lowest. Another learned potential climbed from 32 copies of the lowest tops. DFT tried 1 of the lowest paths, and a lower one may exist. Moves between sites and conformers are taken to be faster than the step. One calculator jumped between all these structures, which is the likely cause of any warning on its trajectory's energy.", "known_errors": ["Against 15 barriers of small molecules on Ru, Rh, Ir and NiAl, derived from measurements (three are those of functionals that match molecular beams, one of them RPBE), the mean absolute error was 0.41 eV (46% of the mean size) in rev-vdW-DF2, 0.50 (55%) in r²SCAN+rVV10, 0.35 (39%) in optB88-vdW and 0.16 (18%) in RPBE. On average rev-vdW-DF2 put the 7 from the gas 0.56 eV (77%) too low, the 5 splittings on the surface 0.29 eV (31%) too low and the 3 recombinations 0.28 eV (22%) too high. In rev-vdW-DF2, 29 differences between them of over 0.2 eV (0.87 on average) were 58% off, and 86% had the right sign. So rev-vdW-DF2 missed our pass mark (0.2 eV and 25%, with differences under 50% off and 85% right in sign). RPBE met it. Trends between faces are barely tested. No measured case had a halogen, a precursor or a large ligand, or was on Mo or a silicide.", "A random 162 steps were searched again on PET-MAD alone, about three times as hard and from another seed. In rev-vdW-DF2 its top was over 0.1 eV lower (about 14% of a typical barrier) in 24, and that much higher in 11. Only 10 of the lower ones were converged saddles that lead to the products, and those were at most 0.5 eV lower.", "As a test of the program alone, VASP made r²SCAN+rVV10 single points on the same structures for 1099 steps of smaller fragments without spin. Its barriers differed from our DFT code's by a mean 0.004 eV (0.6% of their mean size), and by at most 0.03."], "outcome": "On the lowest proposed path DFT couldn't converge this step's saddle, so the barrier is only an estimate, which may be too high or too low. The top is no stationary point: DFT relaxed it with its reacting coordinates held where PET-MAD's path was highest, and with springs on any other bond within the adsorbate that was about to part. ", "reaction_energy_eV": {"rev-vdW-DF2": -2.05, "r²SCAN+rVV10": -2.0, "optB88-vdW": -1.95, "RPBE": -1.82, "range": "0.23 eV, 12% of their mean size (0.10 eV without RPBE)", "signs": "agree"}, "in_rev-vdW-DF2": {"apart": {"SiCl3N(C(CH3)(NCH(CH3)2))(CH(CH3)2)*": "Cl to 1 Co", "iPr-amd*": "N to 1 Co; N to 1 Si", "SiCl3*": "Cl to 1 Co; Si to 1 Co"}, "at_the_top": {"bonds_to_the_slab_Å": {"C5–Co(s)": [2.11], "N6–Co(s)": [2.02], "N17–Si(s)": [1.8], "H27–Co(s)": [1.75], "Si28–Co(s)": [2.34], "Si28–Si(s)": [2.9], "Cl29–Co(s)": [2.31], "Cl31–Co(s)": [2.4]}, "own_bonds_Å": {"C1–C5": 1.51, "C5–N6": 1.34, "N6–C7": 1.48, "C7–C9": 1.53, "C7–C13": 1.54, "C5–N17": 1.48, "N17–C18": 1.5, "C18–C20": 1.52, "C18–C24": 1.52, "C24–H27": 1.15, "Si28–Cl29": 2.25, "Si28–Cl30": 2.17, "Si28–Cl31": 2.27}, "bader_charge_e": -1.23, "bader_charges_e": {"C1": 0.03, "C5": 0.7, "N6": -1.05, "C7": 0.33, "C9": 0.03, "C13": 0.01, "N17": -1.34, "C18": 0.33, "C20": 0.03, "C24": -0.02, "Si28": 1.65, "Cl29": -0.65, "Cl30": -0.69, "Cl31": -0.64}, "work_function_eV": {"clean": 4.79, "with_it": 4.42}, "d_band_centre_of_the_bonded_atoms_when_clean_eV": -1.11, "largest_move_of_a_slab_atom_Å": 0.48, "wavenumbers_cm-1": "40i 43 58 64 74 83 99 116 119 142 149 159 168 175 188 207 226 231 237 248 256 267 275 292 297 318 330 356 372 399 408 413 430 470 509 550 591 641 728 805 825 848 878 889 912 929 945 978 991 1075 1077 1090 1112 1125 1130 1139 1258 1267 1282 1316 1322 1338 1346 1353 1360 1375 1388 1389 1412 1416 1421 1438 1445 1448 1465 1510 2461 2795 2851 2931 2952 2954 2956 2960 2963 3007 3014 3016 3023 3030 3045 3048 3051"}}, "notes": ["SiCl3N(C(CH3)(NCH(CH3)2))(CH(CH3)2)* is taken as it lands from the gas, with no full bond from its Si to the slab. A form with one may be much lower, and may be the one in which it lands on another face.", "Whatever has over nine atoms other than H is in a wider cell than the rest. Each energy is taken against its own cell's clean slab.", "Past the top further bonds part, to give iPr-amd* + SiCl2* + Cl*, so the path doesn't end at the equation's products, and any backward rate follows only from detailed balance.", "In RPBE the reactant lies above the free molecule at this structure, so that method's rates here mean little."], "run_times": ["a search for a fragment's poses with the learned potential PET-MAD (159 atoms): 1,460 s on 16 vCPUs (AMD EPYC).", "a search for a step's saddles with the learned potential PET-MAD (159 atoms): 9,090 s on 16 vCPUs (Intel Xeon).", "rev-vdW-DF2 search for a saddle and its ends in our DFT code, with the learned potential PET-MAD choosing the steps (159 atoms): 8,451 s on 16 vCPUs (AMD EPYC).", "rev-vdW-DF2 relaxation of a slab in our DFT code (128 atoms): 64 s on 16 vCPUs (AMD EPYC).", "rev-vdW-DF2 single point on a slab in our DFT code, with a search for lower electronic states, 3 runs (128 to 159 atoms): 55 to 1,913 s each on 16 vCPUs (AMD EPYC, Intel Xeon).", "r²SCAN+rVV10 single point on a slab in our DFT code, with a search for lower electronic states, 2 runs (128 to 159 atoms): 196 to 391 s each on 16 vCPUs (AMD EPYC, Intel Xeon).", "optB88-vdW single point on a slab in our DFT code, with a search for lower electronic states, 2 runs (128 to 159 atoms): 63 to 220 s each on 16 vCPUs (AMD EPYC, Intel Xeon).", "RPBE single point on a slab in our DFT code, with a search for lower electronic states, 2 runs (128 to 159 atoms): 44 to 65 s each on 16 vCPUs (AMD EPYC, Intel Xeon).", "searches for saddles and their ends with a learned potential, and not DFT (159 atoms): 36 s on one shared H100.", "rev-vdW-DF2 force constants of an adsorbate by finite differences in our DFT code, 6 runs (159 atoms): 655 to 3,219 s each on 16 vCPUs (AMD EPYC, Intel Xeon)."]}